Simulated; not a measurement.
{"formula": "Ba8RhPt2Ag", "space_group": "P2/m", "property": "Bader charges", "method": {"name": "r²SCAN, with Bader's analysis of the density", "program": "our DFT code", "known_error": "In our tests on over 100 crystals, our DFT code's and VASP's mean charges of an element differed by 0.01 e in the median, and by about 0.3 e at most, in perchlorates, where our DFT code's match a calculation with all the electrons."}, "notes": ["Sites are numbered by element in the order of the structure's list, and are given only where an element's atoms differ by 0.05 e or more.", "A Bader charge is not an oxidation state: in a salt it's usually smaller, and in an alloy it also counts how the atoms share the space.", "Our own script averages the atoms' charges, and gives any maximum of the density on a bond between two like atoms of a non-metal or metalloid to those atoms.", "Electrons between the atoms, as in an electride, count as an atom's unless the density has a maximum there.", "The values leave out spin–orbit coupling."], "values": {"mean_charges_e": {"Ba": 0.91, "Rh": -2.0, "Pt": -1.89, "Ag": -1.49}, "charges_of_unlike_sites_e": {"Ba1": 0.89, "Ba2": 0.95, "Ba3": 0.9}, "mean_basin_volumes_Å3": {"Ba": 42.2, "Rh": 48.0, "Pt": 48.7, "Ag": 53.7}}, "structure": {"cell": {"a": 7.547, "b": 9.357, "c": 7.605, "beta": 90.74}, "sites": [["Ba", "2m", 0.28, 0, 0.6944], ["Ba", "2n", 0.3004, 0.5, 0.6741], ["Ba", "4o", 0.2165, 0.2321, 0.1909], ["Rh", "1a", 0, 0, 0], ["Pt", "2l", 0.5, 0.245, 0.5], ["Ag", "1b", 0, 0.5, 0]], "relaxed_in": "r²SCAN", "starting_structure": "a calculated one from the Alexandria database"}, "ground_state": {"method": "r²SCAN", "program": "our DFT code", "energy_above_hull_meV_per_atom": 18, "magnetic_order": "none"}, "run_times": {"this_property": ["Our DFT code, r²SCAN single point with Bader charges (12 atoms, 160 k-points): 23 s on 16 vCPUs (AMD EPYC)."]}}